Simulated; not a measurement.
{"formula": "BaZrMoN4", "space_group": "P2_1/m", "property": "relaxed structure and formation energy", "method": {"name": "r²SCAN", "program": "dft", "known_error": "On compounds other than oxides and halides in our tests, it missed measured formation enthalpies by 0.06 eV per atom and volumes by 1.6% on average. Its competing phases and elements may have used any of our builds. Put on one zero, their energies agreed within 0.13 meV per atom in nine of ten, but about one magnetic run in fifty ended in another state."}, "notes": ["A learned potential took the relaxation's first steps, and DFT finished it. No distortion of lower symmetry was looked for, except any that an order of spins or orbitals brings, so the crystal may be unstable against one.", "The hull is built from a list of measured and predicted phases of these elements, in the same method. Most of those were relaxed by a learned potential and then loosely by DFT, which in a few left the potential's cell as it was.", "In our tests the cohesive energies of 22 transition metals missed by 0.4 eV per atom on average, and a compound carries its elements' errors in proportion.", "A label such as N1 counts that element's sites, in the structure's order.", "The formation energy is relative to bcc Ba, ω-Zr (lower in r²SCAN than its usual form), bcc Mo and N₂ molecules.", "Our list of phases has no other structure of this formula, so none was compared.", "The gap in r²SCAN is typically 20 to 30% too narrow, by our tests."], "values": {"formation_energy_eV_per_atom": -1.094, "energy_above_hull_meV_per_atom": 63, "cohesive_energy_eV_per_atom": 5.74, "band_gap_eV": 1.99, "gap_is_direct": true, "least_direct_gap_eV": 1.99, "density_g_per_cm3": 5.35, "volume_Å3_per_atom": 16.87, "magnetic_order": "none", "dimensions_of_bonding": 3, "is_polar": false, "nearest_neighbours_Å": {"Mo–N": 1.77, "Zr–N": 2.16, "Ba–N": 2.57}, "neighbours": {"Ba": "8 N (2 at 2.57 to 2.71 and 6 at 3.08 to 3.19 Å, the nearest two 121° apart)", "Zr": "6 N at 2.16 to 2.35 Å, 4 Mo (1 at 2.98, 1 at 3.01 and 2 at 3.37 Å) and 2 Zr at 3.53 Å [distorted ZrN₆ trigonal prism]", "Mo": "4 N (1 at 1.77, 1 at 1.85 and 2 at 1.90 Å) and 4 Zr (1 at 2.98, 1 at 3.01 and 2 at 3.37 Å) [MoN₄ tetrahedron, angles 94 to 120°]", "N1": "1 Mo at 1.77 Å, 1 Zr at 2.26 Å (Mo–N–Zr 95°) and 1 Ba at 2.57 Å", "N2": "1 Mo at 1.85 Å, 1 Zr at 2.32 Å (Mo–N–Zr 91°) and 3 Ba (1 at 2.71 and 2 at 3.19 Å)", "N3": "1 Mo at 1.90 Å, 2 Zr at 2.16 and 2.35 Å and 2 Ba at 3.08 and 3.16 Å"}, "shortest_distances_of_other_pairs_Å": {"Ba–Mo": 3.61, "Ba–Zr": 3.72}, "lowest_mixture_of_other_formulas": [{"formula": "Ba2Mo2N5", "space_group": "C2/m", "share_of_atoms": 0.643, "formation_energy_eV_per_atom": -0.863, "structure_is_by_analogy": true}, {"formula": "Zr3N4", "space_group": "Pnma", "share_of_atoms": 0.333, "formation_energy_eV_per_atom": -1.806, "structure_is_from": "the Materials Project"}, {"formula": "N2", "space_group": "Pa-3", "share_of_atoms": 0.024, "formation_energy_eV_per_atom": -0.016, "structure_is_from": "the Materials Project"}], "energy_above_that_mixture_meV_per_atom": 63}, "structure": {"cell": {"a": 5.767, "b": 5.866, "c": 7.367, "beta": 108.57}, "sites": [["Ba", "2e", 0.225, 0.25, 0.439], ["Zr", "2e", 0.321, 0.25, 0.9635], ["Mo", "2e", 0.7762, 0.25, 0.8472], ["N", "2e", -0.0002, 0.25, 0.0761], ["N", "2e", 0.9757, 0.25, 0.6942], ["N", "4f", 0.4559, 0.5125, 0.1773]], "relaxed_in": "r²SCAN", "before_relaxation": {"source": "a calculated one from the Alexandria database", "space_group": "P2_1/m", "cell": {"a": 5.818, "b": 5.929, "c": 7.414, "beta": 108}, "sites": [["Ba", "2e", 0.2292, 0.25, 0.4383], ["Zr", "2e", 0.3216, 0.25, 0.9626], ["Mo", "2e", 0.7788, 0.25, 0.8478], ["N", "2e", 0.0004, 0.25, 0.0771], ["N", "2e", 0.9796, 0.25, 0.6937], ["N", "4f", 0.4533, 0.5121, 0.1768]]}}, "notes_on_the_results": {"notes": ["Through its 8 N, Ba shares faces with 2 Zr, edges with 4 Ba and 3 Mo, and corners with 2 Ba, 6 Zr and 2 Mo. Through its 6 N, Zr shares faces with 2 Ba, edges with 2 Zr and 2 Mo, and corners with 6 Ba and 2 Mo. Through its 4 N, Mo shares edges with 3 Ba and 2 Zr, and corners with 2 Ba and 2 Zr.", "No moments survive from a start with parallel spins.", "The band gap is direct, at the zone-boundary point k = (0.5, 0, 0). Here k is in the reciprocal axes of the conventional cell."]}, "run_times": {"relaxation_and_ground_state": ["The learned potential PET-MAD, first guess at the structure, which DFT may not use (14 atoms): 14 s on 4 vCPUs (Intel Xeon).", "r²SCAN single point, 2 runs (14 atoms): 18 s (40 k-points, spin-polarised) and 23 s (160 k-points) on 4 vCPUs (AMD EPYC).", "r²SCAN relaxation (14 atoms, 40 k-points, 7 steps): 12 s on 16 vCPUs (AMD EPYC).", "r²SCAN single point with band energies (14 atoms, 40 k-points, bands at 114 k-points): 8 s on 16 vCPUs (AMD EPYC).", "r²SCAN single point with band energies, 2 runs (14 atoms, 40 k-points): 14 s (bands at 27 k-points) and 16 s (bands at 20 k-points) on 4 vCPUs (AMD EPYC).", "Together these used 11 vCPU-minutes."]}}